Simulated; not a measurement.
{"material": "amorphous Ba₀.₇Sr₀.₃O₁ on GaN", "family": "amorphous insulators on GaN and silicon carbide", "design": {"channel": "GaN", "host": "Ba", "guest": "Sr", "share": 0.3, "nitrogen": 0}, "what": "one cell of amorphous Ba₀.₇Sr₀.₃O₁", "formula": "Ba32Sr14O46", "method": "Quenched from the melt with the learned potential PET-MAD, which also gave the vibrations, and relaxed with its cell in r²SCAN (our DFT code). The gap with vibrations is from one snapshot, so its difference from the gap at rest is noisy. A gap is at Γ. It passes over one filled level for every 20 anions, and up to as many empty ones that are spread over fewer than ten atoms. Our DFT code is version 0.2.0, and VASP is version 6.6.1, in our patched build r10. PET-MAD gives forces in two ways, as the gradient of its energy and by a quicker direct prediction, which needn't agree with it. This cell was quenched with the gradient, and the glasses in the method's own check against measurements with the direct forces. The optical permittivity is from r²SCAN in VASP.", "check_against_measurements": {"summary": "Barriers for holes were compared with 18 photoemission values from three groups, mostly of simple oxides on GaN. A change of insulator within one group's values was 0.63 eV off, against 1.03 eV for predicting no change, but among the metal oxides alone it was hardly better than predicting no change. Barriers for electrons failed the same check (1.6 eV off, no better than no change), and oxynitrides, the interface's own dipole and the other properties are unchecked.", "properties": {"barrier for holes": {"bar": "missed, with an error in a change of 0.63 eV, where 0.5 was allowed and predicting no change gives 1.03", "least_change_taken_as_resolved": "0.65 eV"}}, "failed": {"barrier for electrons": "an error in a change of 1.63 eV, against a bar of 0.50 and 1.60 for predicting no change"}}, "known_limit": "Against 12 measured cases on GaN and SiC, ten of this method's conduction edges were within about 0.8 eV, as often high as low. MgO's was about 3 eV too low, and that of an oxide of Al and Ti 1.5 eV too high. So a change in the barrier for electrons between insulators was no better than predicting none.", "caveats": ["By our own rule, a cell is partly crystallised if its cations' strongest Bragg peak is over half a perfect crystal's. Glassy ones have 0.15 to 0.4 of it, and some lie between.", "The hybrid's gaps of these glasses can miss those of real films by about 2 eV either way. Silica's is 9.9 eV against a measured 8.9 (Afanas'ev and Stesmans, 2000), and MgO's barriers on GaN are 2.3 eV for holes and 0.1 for electrons, against a measured 1.2 and 2.8 (Supardan and colleagues, 2019)."], "quench_ps": 13.8, "partly_crystallised": false, "density_g_cm3": 5.246, "optical_permittivity_zz": 3.777, "gap_ev": {"r2scan": 2.654, "hse06": 3.497, "dielectric_dependent_pbe0": 4.339, "dielectric_dependent_pbe0_with_vibrations": 4.05}, "cations": {"Ba": {"anions_around": 4.875, "median_bond_angstrom": 2.657}, "Sr": {"anions_around": 5.071, "median_bond_angstrom": 2.501}}, "largest_force_left_ev_angstrom": 0.053, "structure_from_learned_potential": {"lattice_angstrom": [[12.646, 0.0, 0.0], [0.0, 12.646, 0.0], [0.0, 0.0, 12.646]], "sites_fractional": [["O", 0.6296, 0.2811, 0.6435], ["Ba", 0.5812, 0.122, 0.4971], ["O", 0.4313, 0.5022, 0.4375], ["O", 0.8765, 0.3865, 0.6197], ["O", 0.6537, 0.5262, 0.6182], ["Sr", 0.0679, 0.5831, 0.7927], ["O", 0.4198, 0.0353, 0.6802], ["Ba", 0.3681, 0.0309, 0.8709], ["Ba", 0.7553, 0.178, 0.2608], ["Ba", 0.2831, 0.2569, 0.0458], ["O", 0.7158, 0.0128, 0.6313], ["O", 0.9352, 0.9685, 0.9527], ["Sr", 0.3023, 0.5971, 0.5451], ["Ba", 0.6127, 0.8513, 0.2907], ["Sr", 0.33, 0.5423, 0.976], ["O", 0.1997, 0.9153, 0.8042], ["O", 0.2975, 0.2844, 0.577], ["Ba", 0.2787, 0.8052, 0.071], ["Sr", 0.8695, 0.1828, 0.6462], ["Ba", 0.5312, 0.4116, 0.2722], ["Sr", 0.0661, 0.826, 0.9129], ["Sr", 0.621, 0.8487, 0.6074], ["O", 0.0105, 0.8458, 0.4248], ["O", 0.5424, 0.2111, 0.3176], ["O", 0.4513, 0.7121, 0.938], ["Ba", 0.8996, 0.8875, 0.1352], ["O", 0.1892, 0.676, 0.9051], ["O", 0.9481, 0.04, 0.2629], ["Ba", 0.0649, 0.0741, 0.8233], ["O", 0.9293, 0.5682, 0.4283], ["Ba", 0.9458, 0.4122, 0.3139], ["Ba", 0.6009, 0.8704, 0.0111], ["Ba", 0.838, 0.6371, 0.5948], ["O", 0.6727, 0.5191, 0.9167], ["O", 0.9706, 0.7437, 0.7616], ["O", 0.9726, 0.0026, 0.6431], ["Ba", 0.783, 0.6352, 0.2844], ["Sr", 0.5695, 0.6284, 0.482], ["Ba", 0.1414, 0.9613, 0.3131], ["O", 0.238, 0.0457, 0.4635], ["O", 0.9111, 0.271, 0.0947], ["Ba", 0.8239, 0.9101, 0.7743], ["O", 0.7227, 0.7505, 0.4698], ["O", 0.2608, 0.625, 0.1411], ["Ba", 0.2467, 0.3567, 0.7731], ["O", 0.7383, 0.732, 0.0738], ["Ba", 0.7342, 0.3749, 0.4878], ["O", 0.2379, 0.1694, 0.8677], ["O", 0.1737, 0.423, 0.959], ["O", 0.231, 0.1303, 0.1917], ["O", 0.5386, 0.9316, 0.4482], ["Ba", 0.3646, 0.8987, 0.5175], ["Ba", 0.0708, 0.3735, 0.5573], ["O", 0.4375, 0.8602, 0.1821], ["O", 0.2473, 0.7357, 0.4323], ["Sr", 0.2414, 0.1219, 0.6361], ["O", 0.9461, 0.5531, 0.1801], ["Ba", 0.3287, 0.7555, 0.787], ["Sr", 0.5627, 0.6144, 0.7742], ["O", 0.4293, 0.4528, 0.812], ["O", 0.7365, 0.4177, 0.2704], ["Ba", 0.7961, 0.1108, 0.9955], ["Sr", 0.0882, 0.5824, 0.0625], ["Ba", 0.5443, 0.349, 0.9374], ["O", 0.1726, 0.521, 0.6537], ["Ba", 0.4722, 0.0769, 0.1829], ["Sr", 0.8066, 0.6619, 0.9023], ["O", 0.6764, 0.0083, 0.1666], ["Ba", 0.0817, 0.8465, 0.6109], ["O", 0.0641, 0.2404, 0.7102], ["Ba", 0.9935, 0.3277, 0.9013], ["Ba", 0.6053, 0.117, 0.7623], ["Sr", 0.5737, 0.6169, 0.0681], ["O", 0.0761, 0.797, 0.1139], ["Ba", 0.8623, 0.9759, 0.4591], ["Sr", 0.747, 0.4012, 0.7547], ["O", 0.6767, 0.9919, 0.8907], ["O", 0.5803, 0.6334, 0.2704], ["O", 0.7895, 0.1798, 0.4527], ["O", 0.7059, 0.7416, 0.7568], ["Ba", 0.8116, 0.4439, 0.0738], ["O", 0.8056, 0.2325, 0.8329], ["O", 0.9325, 0.5148, 0.9106], ["O", 0.4509, 0.7095, 0.6209], ["Ba", 0.3774, 0.6628, 0.2871], ["Ba", 0.2831, 0.2323, 0.3787], ["Ba", 0.0691, 0.6847, 0.3348], ["O", 0.1013, 0.2971, 0.3554], ["Sr", 0.0462, 0.1882, 0.2072], ["O", 0.4587, 0.1668, 0.0006], ["O", 0.4706, 0.4505, 0.0814], ["Ba", 0.4685, 0.3893, 0.6136]]}, "structure_after_r2scan": {"lattice_angstrom": [[12.708, -0.507, -0.048], [-0.507, 12.964, -0.539], [-0.048, -0.539, 12.256]], "sites_fractional": [["O", 0.6361, 0.2702, 0.6474], ["Ba", 0.5614, 0.1045, 0.5008], ["O", 0.4223, 0.4818, 0.4341], ["O", 0.8874, 0.4353, 0.6464], ["O", 0.6364, 0.5242, 0.6286], ["Sr", 0.0258, 0.5544, 0.7627], ["O", 0.4359, 0.0313, 0.6597], ["Ba", 0.363, 0.9857, 0.8365], ["Ba", 0.8028, 0.1956, 0.2781], ["Ba", 0.2944, 0.2357, 0.0137], ["O", 0.7271, 0.029, 0.6038], ["O", 0.9321, 0.9753, 0.9275], ["Sr", 0.2379, 0.5114, 0.4751], ["Ba", 0.6239, 0.8551, 0.2834], ["Sr", 0.3264, 0.5311, 0.9817], ["O", 0.2106, 0.8647, 0.7692], ["O", 0.2924, 0.2759, 0.579], ["Ba", 0.2995, 0.7882, 0.0524], ["Sr", 0.8153, 0.1892, 0.6679], ["Ba", 0.5493, 0.4209, 0.281], ["Sr", 0.0773, 0.813, 0.9037], ["Sr", 0.6039, 0.8745, 0.6166], ["O", 0.9404, 0.8495, 0.3235], ["O", 0.5205, 0.2222, 0.3357], ["O", 0.4345, 0.69, 0.9267], ["Ba", 0.9053, 0.9141, 0.1388], ["O", 0.1622, 0.6488, 0.9034], ["O", 0.9733, 0.0948, 0.2634], ["Ba", 0.0668, 0.049, 0.7896], ["O", 0.9483, 0.6373, 0.4674], ["Ba", 0.9578, 0.4718, 0.3571], ["Ba", 0.6099, 0.855, 0.9767], ["Ba", 0.8107, 0.6448, 0.6263], ["O", 0.6718, 0.5303, 0.9404], ["O", 0.9535, 0.7234, 0.7719], ["O", 0.9966, 0.9487, 0.616], ["Ba", 0.8071, 0.6877, 0.3281], ["Sr", 0.5554, 0.6333, 0.4967], ["Ba", 0.1459, 0.002, 0.2665], ["O", 0.2748, 0.0437, 0.4288], ["O", 0.9082, 0.2825, 0.1135], ["Ba", 0.8236, 0.9006, 0.7597], ["O", 0.7156, 0.7586, 0.5104], ["O", 0.2443, 0.6318, 0.1426], ["Ba", 0.2296, 0.3547, 0.7626], ["O", 0.7415, 0.7619, 0.0943], ["Ba", 0.7361, 0.3788, 0.5073], ["O", 0.2551, 0.1337, 0.8251], ["O", 0.1713, 0.3885, 0.9746], ["O", 0.2295, 0.1624, 0.1826], ["O", 0.523, 0.9088, 0.4442], ["Ba", 0.3468, 0.874, 0.5062], ["Ba", 0.0323, 0.3139, 0.5565], ["O", 0.4699, 0.8034, 0.1632], ["O", 0.2342, 0.7005, 0.4317], ["Sr", 0.2689, 0.1057, 0.6164], ["O", 0.9551, 0.5719, 0.1923], ["Ba", 0.2973, 0.6812, 0.7456], ["Sr", 0.556, 0.6223, 0.7888], ["O", 0.4169, 0.4378, 0.8178], ["O", 0.759, 0.4097, 0.3004], ["Ba", 0.7926, 0.108, 0.998], ["Sr", 0.0845, 0.5474, 0.0442], ["Ba", 0.5414, 0.3704, 0.9497], ["O", 0.1778, 0.5075, 0.657], ["Ba", 0.5029, 0.0895, 0.1745], ["Sr", 0.8159, 0.6667, 0.9373], ["O", 0.6882, 0.0324, 0.1683], ["Ba", 0.0674, 0.7786, 0.5815], ["O", 0.0138, 0.217, 0.7273], ["Ba", 0.977, 0.3091, 0.9152], ["Ba", 0.5855, 0.1405, 0.7993], ["Sr", 0.5733, 0.6383, 0.092], ["O", 0.1053, 0.8465, 0.1092], ["Ba", 0.8896, 0.9956, 0.4626], ["Sr", 0.7575, 0.4214, 0.7895], ["O", 0.6703, 0.9933, 0.8615], ["O", 0.5924, 0.6331, 0.2907], ["O", 0.8574, 0.2264, 0.479], ["O", 0.7035, 0.7479, 0.819], ["Ba", 0.8085, 0.4452, 0.1014], ["O", 0.7658, 0.2568, 0.8681], ["O", 0.9213, 0.4953, 0.9173], ["O", 0.4685, 0.7287, 0.6426], ["Ba", 0.3802, 0.6463, 0.2856], ["Ba", 0.3143, 0.245, 0.3718], ["Ba", 0.0862, 0.7227, 0.276], ["O", 0.1265, 0.3691, 0.3707], ["Sr", 0.0689, 0.2507, 0.2108], ["O", 0.4823, 0.1692, 0.9945], ["O", 0.4618, 0.4704, 0.1002], ["Ba", 0.4748, 0.3833, 0.6153]]}, "run_times": ["r²SCAN and HSE06 on the channel's crystal in our DFT code (4 atoms): 11 s on 16 vCPUs (Intel Xeon).", "melt and quench of the insulator on the channel with PET-MAD, 10 runs (277 atoms): 1,008 to 3,112 s each on 16 vCPUs (AMD EPYC).", "r²SCAN relaxation of the stack in our DFT code, 10 runs (367 atoms): 576 to 1,759 s each on 16 vCPUs (AMD EPYC, Intel Xeon).", "melt, quench and vibrations of the glass with PET-MAD, on its energy's gradient, 6 runs (92 atoms): 1,599 to 2,182 s each on 4 vCPUs (Intel Xeon).", "r²SCAN relaxation of the glass in our DFT code, 6 runs (92 atoms): 486 to 1,267 s each on 16 vCPUs (AMD EPYC, Intel Xeon).", "levels of the glass in our DFT code, once with HSE06 and twice with dielectric-dependent PBE0, 6 runs (92 atoms): 263 to 602 s each on 16 vCPUs (AMD EPYC, Intel Xeon)."]}